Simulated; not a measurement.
{"formula": "NaBePO4", "space_group": "I-4", "property": "relaxed structure and formation energy", "method": {"name": "r²SCAN", "program": "dft", "known_error": "On oxides and halides in our tests, it missed measured formation enthalpies by 0.07 eV per atom and volumes by 1% on average. Its competing phases and elements may have used any of our builds. Put on one zero, their energies agreed within 0.13 meV per atom in nine of ten, but about one magnetic run in fifty ended in another state."}, "notes": ["A learned potential took the relaxation's first steps, and DFT finished it. No distortion of lower symmetry was looked for, except any that an order of spins or orbitals brings, so the crystal may be unstable against one.", "The hull is built from a list of measured and predicted phases of these elements, in the same method. Most of those were relaxed by a learned potential and then loosely by DFT, which in a few left the potential's cell as it was.", "The formation energy is relative to bcc Na, hcp Be, black P (measured enthalpies usually start from red P or else from white P, which lies higher) and O₂ molecules.", "The gap in r²SCAN is typically 20 to 30% too narrow, by our tests."], "values": {"formation_energy_eV_per_atom": -2.63, "energy_above_hull_meV_per_atom": 43, "cohesive_energy_eV_per_atom": 5.43, "band_gap_eV": 6.62, "gap_is_direct": false, "least_direct_gap_eV": 6.67, "density_g_per_cm3": 2.64, "volume_Å3_per_atom": 11.42, "magnetic_order": "none", "dimensions_of_bonding": 3, "is_polar": false, "nearest_neighbours_Å": {"P–O": 1.54, "Be–O": 1.63, "Na–O": 2.33}, "neighbours": {"Na": "8 O (4 at 2.33 and 4 at 2.95 Å) [4 more O at 3.29 Å]", "Be": "4 O at 1.63 Å [BeO₄ tetrahedron]", "P": "4 O at 1.54 Å", "O": "1 P at 1.54 Å, 1 Be at 1.63 Å and 2 Na at 2.33 and 2.95 Å"}, "shortest_distances_of_other_pairs_Å": {"Na–P": 2.96, "Na–Be": 3.38}, "lowest_mixture_of_other_formulas": [{"formula": "Be3(PO4)2", "space_group": "C2/c", "share_of_atoms": 0.464, "formation_energy_eV_per_atom": -2.707, "structure_is_by_analogy": true}, {"formula": "Na4P2O7", "space_group": "P2_12_12_1", "share_of_atoms": 0.464, "formation_energy_eV_per_atom": -2.422, "structure_is_from": "the Materials Project"}, {"formula": "BeO", "space_group": "P6_3mc", "share_of_atoms": 0.071, "formation_energy_eV_per_atom": -2.978, "structure_is_from": "the Materials Project"}], "energy_above_that_mixture_meV_per_atom": -36}, "measured": ["Measured on NaBePO4 (beryllonite, P21/c): density 2.82 g/cm³.", "Measured on NaBePO4 (beryllonite, P21/c): density 2.85 g/cm³.", "Measured on NaBePO4 (beryllonite, P21/c): density 2.8 g/cm³ (single crystal, given as specific gravity).", "Measured on NaBePO4 (P21/c): volume 10.74 Å³/atom (diffraction).", "Measured on NaBePO4 (P21/c): volume 10.65 Å³/atom (diffraction)."], "structure": {"cell": {"a": 4.774, "c": 7.016}, "sites": [["Na", "2a", 0, 0, 0], ["Be", "2b", 0, 0, 0.5], ["P", "2c", 0, 0.5, 0.25], ["O", "8g", 0.1181, 0.2605, 0.3721]], "relaxed_in": "r²SCAN", "before_relaxation": {"source": "a calculated one from the Alexandria database", "space_group": "I-4", "cell": {"a": 4.829, "c": 7.103}, "sites": [["Na", "2a", 0, 0, 0], ["Be", "2b", 0, 0, 0.5], ["P", "2c", 0, 0.5, 0.25], ["O", "8g", 0.1144, 0.2601, 0.3719]]}}, "notes_on_the_results": {"notes": ["Through its 8 O, Na shares edges with 2 Be and 4 P, and corners with 8 Na and 4 Be. Through its 4 O, Be shares edges with 2 Na, and corners with 4 Na and 4 P. Through its 4 O, P shares edges with 4 Na, and corners with 4 Be.", "The crystal lies 43 meV per atom above another structure of this formula, in space group P2_1/c. That structure has a formation energy of −2.673 eV per atom and 10.7 Å³ per atom, and is listed with 84 atoms in its primitive cell. On its own mesh of k-points, that structure's gap is 6.5 eV in r²SCAN. The Materials Project or the COD lists a sample in that space group.", "No moments survive from a start with parallel spins.", "The band gap is indirect, from a point near k = (0.44, 0.32, 0) to Γ. The least direct gap lies at Γ. Here k is in the reciprocal axes of the conventional cell."]}, "run_times": {"relaxation_and_ground_state": ["The learned potential PET-MAD, first guess at the structure, which DFT may not use (7 atoms): 12 s on 4 vCPUs (AMD EPYC).", "r²SCAN single point, 2 runs (7 atoms): 9 s (5×5×5 k-mesh, spin-polarised) and 12 s (8×8×8 k-mesh) on 4 vCPUs (Intel Xeon).", "r²SCAN relaxation (7 atoms, 5×5×5 k-mesh, 4 steps): 7 s on 4 vCPUs (Intel Xeon).", "r²SCAN single point with band energies, 3 runs (7 atoms, 5×5×5 k-mesh): from 5 s (bands at 15 k-points) to 10 s (bands at 88 k-points) on 4 vCPUs (Intel Xeon), summing to 22 s.", "Together these used 4.1 vCPU-minutes."]}}